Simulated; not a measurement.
{"formula": "IrSbTe", "space_group": "P2_13", "property": "point defect", "of": {"defect": "Ir vacancy"}, "method": {"name": "HSE06 supercell at one k-point, with the atoms held where r²SCAN left them after a search in PBEsol, and corrected for its size", "program": "VASP 6.6.1, with our DFT code for the band gap and the permittivities, and pydefect 0.10.1 for the correction", "known_error": "This sort of defect wasn't checked systematically, but donors' levels deeper than 0.1 eV were 0.3 eV from measured ones on average, and anion vacancies' 0.5 eV."}, "notes": ["Each charge's spin was chosen in PBEsol, at a k-point that splits degenerate levels, so a higher one may be the true one."], "caution": "Some of these results are doubtful; see the notes after them.", "values": {"host_band_gap_eV": 1.26, "stable_charges": null, "transition_levels": [{"charges": "0/-1", "above_valence_band_eV": 0.67, "below_conduction_band_eV": 0.59}, {"charges": "-1/-2", "above_valence_band_eV": 0.7, "below_conduction_band_eV": 0.56}, {"charges": "-2/-3", "above_valence_band_eV": 0.92, "below_conduction_band_eV": 0.34}]}, "structure": {"cell": {"a": 6.448}, "sites": [["Ir", "4a", 0.0021, 0.0021, 0.0021], ["Sb", "4a", 0.6268, 0.6268, 0.6268], ["Te", "4a", 0.3749, 0.3749, 0.3749]], "relaxed_in": "r²SCAN", "starting_structure": "a calculated one from the Materials Project"}, "ground_state": {"method": "r²SCAN", "program": "our DFT code", "energy_above_hull_meV_per_atom": 0, "magnetic_order": "none"}, "notes_on_the_results": {"notes": ["Charges from +3 to −3 were calculated, in a supercell of 48 atoms whose images lie 11.2 Å apart. There, at one mean-value k-point, away from Γ, VASP relaxed 22 defect structures with PBEsol, and then, with r²SCAN, the best at each charge that the defect held. A relaxation stops, often at its first step in the second functional, once it is predicted to gain under 4 meV more in the first or 8 meV in the second, and that gain is counted. One that runs out of steps may have up to 50 meV left. The size correction (after Kumagai and Oba) uses a static permittivity of 23.", "VASP then ran HSE06 on seven of the defect's structures and on the perfect cell, with the atoms held. Those are the states that were stable in r²SCAN or might become so, and the hybrid hasn't tested any other charge. The valence-band top is the perfect cell's highest level, moved by r²SCAN's step from its k-point to the true top, and the gap of 1.3 eV is HSE06's by our DFT code. These values leave out spin–orbit coupling, which narrows the ground state's gap by 0.03 eV.", "The study in r²SCAN has these doubts. A separate search, for the crystal's doping limits, found this defect lower, with a formation energy at the valence-band top of 1.91 eV at a charge of +3 and 2.09 eV at +2. So which charges are stable isn't settled, nor is any level or energy that this undercuts. Two or more of the vacancy's holes can bond the anions around it in many ways, and the search began from few of those. In our tests on cations' vacancies a wider one lowered some states by over 1 eV, and changed the stable charges of 25 of 38, mostly by adding a positive one low in the gap. So at the charges that hold that many holes the energy may be too high, and a stable charge or a level may be missing or wrong. The charge +1 would be stable if its energy weren't taken to move with the valence-band top from r²SCAN to HSE06. In our runs HSE06 gave about two thirds of such defects a positive charge, so any level near that band may be wrong, and +1 may be stable. The hybrid ran only on its structures, so a level beside a charge of +3 and +2 isn't settled here either.", "A carrier is widely spread in the hybrid. In so small a cell its exchange with itself and the size correction then make its level too deep, so that isn't settled.", "A charge of +1, +2 or +3 isn't counted, since its last carriers are probably the band's own, which only so small a cell holds near the defect.", "As the Fermi level rises through the gap, the defect's charge seems to go from +3 to +2, then +1, then 0, then −1, then −2, then −3. (+3/+2) isn't settled, and came out 0.14 eV above the valence-band top and 1.12 eV below the conduction-band bottom. (+2/+1) isn't settled, and came out 0.24 eV above the valence-band top and 1.02 eV below the conduction-band bottom. (+1/0) isn't settled, and came out 0.33 eV above the valence-band top and 0.93 eV below the conduction-band bottom. (0/−1) lies 0.67 eV above the valence-band top and 0.59 eV below the conduction-band bottom. (−1/−2) lies 0.70 eV above the valence-band top and 0.56 eV below the conduction-band bottom. (−2/−3) lies 0.92 eV above the valence-band top and 0.34 eV below the conduction-band bottom.", "Counting from the valence-band top, the study from r²SCAN's energies, in the same gap, has (0/−1) at 0.73 eV; (−1/−2) at 0.83 eV.", "At a charge of +1, with two unpaired electrons and 48% of the atoms' spin on two Sb and two Ir, its 3 nearest Sb (at first 2.66 Å away) move about 0.15 Å outwards, and its 3 nearest Te (at first 2.69 Å away) move by under 0.05 Å on average. At a charge of 0, with one unpaired electron and 59% of the atoms' spin on three Sb and two Ir, its 3 nearest Sb (at first 2.66 Å away) move about 0.05 Å outwards, and its 3 nearest Te (at first 2.69 Å away) move by under 0.05 Å on average. At a charge of +2, with one unpaired electron and 39% of the atoms' spin on one Sb and one Ir, its 3 nearest Sb (at first 2.66 Å away) move about 0.2 Å outwards, and its 3 nearest Te (at first 2.69 Å away) move by under 0.05 Å on average. At a charge of −1, its 3 nearest Sb (at first 2.66 Å away) move by under 0.05 Å on average, and its 3 nearest Te (at first 2.69 Å away) move by under 0.05 Å on average. At a charge of +3, its 3 nearest Sb (at first 2.66 Å away) move about 0.3 Å outwards, and its 3 nearest Te (at first 2.69 Å away) move by under 0.05 Å on average.", "At a charge of +3, +2 and +1 a carrier has a wide orbital, which in so small a cell gains up to 0.12 eV too much by exchange with itself, so it may be bound that much less.", "That near the valence-band top, and at so high a charge, (+3/+2) and (+2/+1) may not lie in the gap at all, given the error of the correction for the cell's size.", "The charges −1 and −2 are stable by 0.11 eV at most, which is within this method's error, so they may not all be stable.", "Another form of this crystal is 4 meV per atom lower, so this one may be unstable to a distortion that this supercell can't hold.", "The remaining notes are on the crystal's structure and ground state.", "Without spin–orbit coupling, a narrow gap in r²SCAN of a compound of Sb, Te, Hg or Tl can be too wide as well as too narrow."]}, "run_times": {"this_property": ["Our DFT code, r²SCAN single point (12 atoms, 32 k-points): 9 s on 4 vCPUs (AMD EPYC).", "Our DFT code, HSE06 single point with band energies (12 atoms, 54 k-points, bands at 3 k-points): 92 s on 16 vCPUs (AMD EPYC).", "Our DFT code, r²SCAN single point with band energies (12 atoms, 5×5×5 k-mesh, bands at 4 k-points): 13 s on 4 vCPUs (AMD EPYC).", "Our DFT code, r²SCAN DFPT Γ-point phonons, permittivity and Born charges with their ground state (12 atoms, 5×5×5 k-mesh, further k-points of its own for the field's response): 53 s on 16 vCPUs (AMD EPYC).", "pydefect, finite-size charge corrections, 31 runs: 2 to 3 s each on 4 vCPUs, summing to 78 s.", "Its runs, timed or not, include those on the perfect crystal, and the semilocal search for the defect's structures."]}}